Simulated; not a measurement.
{"formula": "Sr3(BO3)P", "space_group": "P6_3/mmc", "property": "surface energy and band edges", "of": {"face": "(1 0 -1 1)", "terminations": ["Sr2O3, with B at 0.68 Å beneath it as cut", "Sr, with P at 0.28 Å beneath it as cut"]}, "method": {"name": "r²SCAN on a slab", "program": "dft"}, "notes": ["The cut breaks 12.6 Sr–O (2.52 to 2.63 Å) and 9.8 Sr–P (3.19 to 3.30 Å) bonds per nm², for the two new faces together.", "The slab's two sides differ, so its energy and stress are their means, and any pair of numbers is in the order of the terminations.", "The slab is bare and stoichiometric. A learned potential (PET-OMat) chose its cut.", "The remaining notes are on the crystal's structure and ground state.", "The gap in r²SCAN is typically 20 to 30% too narrow, by our tests."], "caution": "Some of these results are doubtful; see the notes after them.", "values": {"mean_surface_energy_J_per_m2": null, "ionisation_energy_eV": null, "electron_affinity_eV": null}, "structure": {"cell": {"a": 5.262, "c": 12.742}, "sites": [["Sr", "2b", 0, 0, 0.25], ["Sr", "4f", "1/3", "2/3", 0.6009], ["B", "2c", "1/3", "2/3", 0.25], ["P", "2a", 0, 0, 0], ["O", "6h", 0.4845, 0.969, 0.25]], "relaxed_in": "r²SCAN", "starting_structure": "a measured one from the Crystallography Open Database", "slab": {"atoms": 80, "thickness_A": 21.5, "surface_cell": {"a": 5.26, "b": 13.79, "gamma": 79.0}}}, "ground_state": {"method": "r²SCAN", "program": "dft", "energy_above_hull_meV_per_atom": 0, "magnetic_order": "none"}, "notes_on_the_results": {"notes": ["As cut, the slab has an electric field inside, from a polar cut or from charge that passes between its sides, and it wasn't relaxed. Another termination of this face needn't have one. Such a field tilts a slab's levels, and makes its energy depend on its thickness. So its figures are unreliable, and none is given as a value."], "on_the_method": {"known_error": "None applies, since it gives no value."}}, "run_times": {"this_property": ["The learned potential PET-OMat, first guess at the structure, which DFT may not use (16 atoms): 10 s on 4 vCPUs (AMD EPYC).", "The learned potential PET-OMat, screening and relaxations of candidate slabs, 4 runs (at most 128 atoms): from 54 s (1 face) to 17 min (13 faces) on 16 vCPUs (AMD EPYC), summing to 25 min.", "r²SCAN relaxation in a fixed cell, 6 runs (cell with vacuum): from 22 s (32 atoms, 8 k-points, 6 steps) to 3.8 min (144 atoms, 2 k-points, 12 steps) on 16 vCPUs (AMD EPYC), summing to 11 min.", "r²SCAN single point, 18 runs: from 11 s (16 atoms, 726 k-points) to 4.9 min (80 atoms, 44 k-points, cell with vacuum) on 16 vCPUs (AMD EPYC), summing to 24 min.", "r²SCAN single point, 6 runs: from 10 s (16 atoms, 32 k-points) to 45 s (32 atoms, 8 k-points, cell with vacuum) on 4 vCPUs (AMD EPYC), summing to 2.7 min.", "r²SCAN single point with band energies, 3 runs (cell with vacuum): from 72 s (64 atoms, 24 k-points, bands at 18 k-points) to 7.0 min (160 atoms, 9 k-points, bands at 14 k-points) on 16 vCPUs (AMD EPYC), summing to 12 min.", "r²SCAN single point with band energies, 2 runs (16 atoms, bands at 1 k-point): 11 s (32 k-points) and 12 s (50 k-points) on 4 vCPUs (AMD EPYC).", "HSE06 single point with band energies (16 atoms, 50 k-points, bands at 2 k-points): 19 s on 16 vCPUs (AMD EPYC).", "HSE06 single point, 2 runs (96 atoms, cell with vacuum): 44 min (4 k-points) and 85 min (2 k-points) on 32 vCPUs (AMD EPYC).", "HSE06 single point (32 atoms, 8 k-points, cell with vacuum): 7.6 min on 16 vCPUs (AMD EPYC).", "Together these used 90 vCPU-hours.", "These runs were for 6 cuts of its faces together."]}}